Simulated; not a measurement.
{"formula": "K2CaSi4O10", "space_group": "P-1", "property": "band gap", "method": {"name": "HSE06, without phonons or spin–orbit coupling, but for the values that name the coupling", "program": "dft"}, "notes": ["HSE06's band edges were sought on its k-mesh, at points where the ground state's bands lie at or near their edges, and where its own levels pointed to a narrower gap. So a place that symmetry doesn't fix is usually taken from those bands, and is only rough.", "Coordinates of k are in the reciprocal axes of the conventional cell."], "structure": {"cell": {"a": 7.094, "b": 8.455, "c": 10.266, "alpha": 104.63, "beta": 100.65, "gamma": 113.55}, "sites": [["K", "2i", 0.1567, 0.3191, 0.4991], ["K", "2i", 0.2087, 0.6893, 0.9254], ["Ca", "2i", 0.2562, 0.2073, 0.0922], ["Si", "2i", 0.1204, 0.8798, 0.2403], ["Si", "2i", 0.281, 0.6146, 0.3106], ["Si", "2i", 0.3129, 0.1419, 0.751], ["Si", "2i", 0.4106, 0.8159, 0.6383], ["O", "2i", 0.0728, 0.1302, 0.6902], ["O", "2i", 0.0806, 0.9104, 0.093], ["O", "2i", 0.1359, 0.6863, 0.2192], ["O", "2i", 0.1782, 0.3975, 0.2421], ["O", "2i", 0.2722, 0.6729, 0.4733], ["O", "2i", 0.2776, 0.9332, 0.6716], ["O", "2i", 0.3466, 0.0467, 0.361], ["O", "2i", 0.4039, 0.2124, 0.9178], ["O", "2i", 0.4215, 0.7065, 0.7408], ["O", "2i", 0.4658, 0.2776, 0.682]], "relaxed_in": "r²SCAN", "starting_structure": "a calculated one from the Open Quantum Materials Database"}, "values": {"band_gap_eV": 6.19, "gap_type": "indirect", "valence_top_at": "near k = (0.26, −0.48, 0.58)", "conduction_bottom_at": "Γ", "least_direct_gap_eV": 6.23, "least_direct_gap_at": "Γ", "band_gap_with_spin_orbit_eV": 6.19}, "ground_state": {"method": "r²SCAN", "program": "dft", "energy_above_hull_meV_per_atom": 0, "band_gap_eV": 5.08, "magnetic_order": "none"}, "notes_on_the_results": {"notes": ["Spin–orbit coupling doesn't change the gap in r²SCAN on this structure, and so is taken not to change HSE06's."], "on_the_method": {"known_error": "In our tests on 19 crystals other than halides to which it gave over 6 eV, HSE06 missed the measured gap, mostly an edge of absorption, by 0.65 eV on average, and was usually too narrow."}}, "run_times": {"this_property": ["HSE06 single point with band energies (34 atoms, 18 k-points, bands at 7 k-points): 29 s on 32 vCPUs (AMD EPYC).", "r²SCAN+SOC single point with band energies (34 atoms, 24 k-points, with a search for the band edges over many further k-points): 17 s on 16 vCPUs (AMD EPYC).", "Together these used 20 vCPU-minutes.", "Of these, the runs added for a study of the band edges with spin–orbit coupling (methods run: r²SCAN+SOC) used 4.5 vCPU-minutes.", "A calculation may also rest on runs that weren't added for it."]}}